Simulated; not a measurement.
{"subject": "Diffusion of one C adatom on bare β-Mo₂N(001)", "series": ["Adatoms on bare β-Mo₂N(001), in which the adatom changes", "C adatoms on bare faces of compounds and semiconductors, in which the substrate changes"], "substrate": "The cell has Mo₆₄N₃₂ and one adatom, in 12.01 × 12.01 Å at 90°, and is 21.9 Å high. The slab was cut from the bulk crystal, with 4 atomic layers. The lowest 2 are held at the bulk's places. The best arrangements from annealing with the learned potential PET-MAD-S were at most 0.01 eV lower in DFT. Its lattice constants are r²SCAN+rVV10's. In r²SCAN+rVV10 this slab is slightly lower with weak magnetic moments, which may be an artefact of the functional. The clean slab was relaxed in each semilocal method, also from one random shake, which found nothing lower by over 0.02 eV.", "method": {"rev-vdW-DF2": "Plane-wave PAW in the DFT code, with a cutoff of 510 eV (the middle of a smooth one), 3 × 3 k-points centred on Γ, Gaussian smearing of 0.15 eV extrapolated to zero, and a dipole correction. Sites and saddles were run without spin, unless a test of each found a lower magnetic state. Each site and saddle is converged to 0.03 eV/Å on DFT's own forces, and each saddle's DFT curvature along its path is negative or nearly zero, unless a doubt says otherwise. Forces had an SCF tolerance of 1e-6 eV an atom, which is looser than the default. Each energy had the default, and the program's search for lower electronic states. In a magnetic slab that search keeps the order of the slab's moments.", "r²SCAN+rVV10": "Converged in the same way in the same cell, with a cutoff of 510 eV. Its points began at rev-vdW-DF2's, and it had no search of its own for other sites or paths.", "RPBE": "Converged in the same way in the same cell, with a cutoff of 510 eV. Its points began at rev-vdW-DF2's, and it had no search of its own for other sites or paths.", "search": "The learned potential PET-MAD-S v1.6.0 and then PET-OMAD-S v1.0.0, corrected to this case's 24 rev-vdW-DF2 points, proposed the structures. From 9 unlike places it found 1 site and traced 3 paths between sites. Exchange with the surface's atoms isn't covered. Every energy here is DFT's, but which sites a saddle joins, and the stability of each point in other directions, rest on that corrected potential.", "left_out": "The energies have no zero-point or thermal part, and no spin–orbit coupling. The cell is neutral, and the surface has no defects but those named."}, "known_errors": ["Against 87 measured barriers on flat faces, mostly of metals, r²SCAN+rVV10's median error is 26% (0.08 eV), more often too high than too low, which misses our mark of 20%. Between cases that share an adatom or a substrate and differ by over 0.1 eV, it has the right order in 169 of 186 pairs, with a mean error of 47% of the mean difference. The measurements have errors too, and those of different laboratories sometimes differ severalfold. Only 9 of them aren't on metals (Ge(001), Si(001), TiO2(110), graphene), and there the median error is 31% (0.09 eV), or 26% in PBEsol.", "Against 26 measured adsorption energies of metal atoms, nearly all on metals, r²SCAN+rVV10's median error is 26% (0.53 eV; always guessing the measured median gives 15%), and it binds too strongly in 21. That misses our mark of 10%.", "A harder search from other starts, begun on another potential, was made for 19 random cases of this sort (4 slower ones, on the less symmetric faces above all, had not ended, and may do worse). It changed 1 of 18 barriers by over 0.03 eV (+0.12 eV), and 3 more had a value in only one of the searches. Rearranged structures are only met by chance, and it met one over 0.1 eV below the usual search's lowest in 4 of those cases. In one its lowest site was 0.1 eV (3%) lower.", "Thicker or wider slabs of this sort weren't tried with an adatom."], "meanings": "An adsorption energy is from the clean slab and the free atom, and is negative where the atom binds. A barrier for hopping is the highest saddle on the lowest route that was found from the adatom's lowest site to a copy of it, less that site's energy. A structure counts as rearranged, and not as a site, if an atom of the slab has left its place, or if the adatom lies over 2 Å below where it would touch the slab from above (by covalent radii).", "doubts": ["Some of these results are doubtful; see the notes after them."], "energies_eV": {"barrier for hopping, in the easiest direction": {"rev-vdW-DF2": 2.558, "r²SCAN+rVV10": 2.525, "RPBE": 2.446}, "adsorption energy": {"rev-vdW-DF2": -8.139, "r²SCAN+rVV10": -8.024, "RPBE": -7.564}}, "agreement_between_methods": ["The barrier for hopping spans 0.112 eV among these 3 methods, or 4% of their mean size.", "The adsorption energy spans 0.575 eV among these 3 methods, or 7% of their mean size.", "They agree on the sign of each energy that more than one of them gives."], "rates_per_second": {"about": "At 25, 100, 250 and 400 °C, for crossing one copy of that saddle from the site that its barrier counts from, by transition-state theory with no tunnelling or recrossing. Every method takes rev-vdW-DF2's prefactors, which treat the adatom alone, on a held slab, as a quantum harmonic oscillator. The prefactors haven't been checked against measurements, and an error of 0.1 eV in a barrier changes a rate 49-fold at 25 °C and 5.6-fold at 400 °C.", "hopping, in the easiest direction": {"prefactor": "1.3e13, 1.2e13, 1.2e13, 1.2e13 (from vibrations of 12.0, 15.2 and 18.1 THz at the site, and 16.2 and 17.7 THz across the saddle)", "rev-vdW-DF2": "7.5e-31, 3.5e-22, 2.7e-12, 8.3e-7", "r²SCAN+rVV10": "2.7e-30, 9.8e-22, 5.6e-12, 1.5e-6", "RPBE": "5.9e-29, 1.1e-20, 3.3e-11, 5.7e-6", "fastest_over_slowest": "78, 33, 12, 6.9"}}, "routes_in_rev-vdW-DF2": {"barrier for hopping, in the easiest direction": "Routes of this height span the whole plane. On the corrected potential one of them has 1 move, of 4.2 Å, and advances by (3.0, 3.0) Å."}, "sites_and_saddles_in_rev-vdW-DF2": {"lowest site": {"nearest_neighbours_A": "2 Mo at 2.08, 2 Mo at 2.14, 1 Mo at 2.33", "height_over_the_clean_slab's_outermost_atom_A": 0.2, "most_displaced_atom_of_the_slab": "Mo, by 0.12 Å", "adatom's_Bader_charge_e": -1.27, "adatom's_Hirshfeld_moment_muB": 0.0, "change_in_the_work_function_eV": 0.04, "atoms_around_the_adatom_A": "C 0.00 0.00 0.00; Mo 1.43 -1.43 -0.47; Mo -1.43 1.43 -0.47; Mo 1.47 1.47 -0.47; Mo -1.47 -1.47 -0.47; Mo 0.00 0.00 -2.33; N -3.08 0.00 -0.23; N 0.00 3.08 -0.23; N 3.08 0.00 -0.23; N 0.00 -3.08 -0.23; N -1.51 1.51 -2.49; N 1.51 -1.51 -2.49; Mo 0.00 3.00 -2.38; Mo 3.00 0.00 -2.38; Mo -3.00 0.00 -2.38; Mo 0.00 -3.00 -2.38"}, "saddle of the hop": {"energy_over_the_lowest_site_eV": 2.558, "nearest_neighbours_A": "1 N at 1.87, 1 Mo at 1.96, 1 Mo at 2.00", "height_over_the_clean_slab's_outermost_atom_A": 1.03, "most_displaced_atom_of_the_slab": "N, by 0.15 Å", "adatom's_Bader_charge_e": -0.68, "adatom's_Hirshfeld_moment_muB": 0.0, "change_in_the_work_function_eV": 0.18, "adatom's_rough_share_of_the_motion_along_the_path": 0.73, "atoms_around_the_adatom_A": "C 0.00 0.00 0.00; N -1.50 0.03 -1.11; Mo 0.17 -1.45 -1.31; Mo 0.21 1.54 -1.25; Mo -1.36 0.00 -3.22; Mo 1.64 0.04 -3.10; Mo -2.95 -1.55 -1.32; N 1.63 -3.01 -1.06; Mo -2.93 1.55 -1.39; N 1.64 3.06 -1.03; N 0.12 1.53 -3.33; Mo 3.13 -1.48 -1.33; Mo 3.14 1.53 -1.42"}}, "clean_surface": {"work_function_eV": {"rev-vdW-DF2": 4.14, "r²SCAN+rVV10": 3.77, "RPBE": 3.64}, "top_layer's_d_band_centre_from_the_Fermi_level_eV": {"rev-vdW-DF2": {"Mo": -0.27}}, "largest_Hirshfeld_moment_of_an_atom_muB": {"rev-vdW-DF2": 0.0, "r²SCAN+rVV10": 0.51, "RPBE": 0.0}}, "free_atom": {"moment_muB": {"rev-vdW-DF2": 2.0, "r²SCAN+rVV10": 2.0, "RPBE": 2.0}}, "notes_on_the_results": {"doubts": ["The clean slab is magnetic in r²SCAN+rVV10 (up to 0.51 μB on an atom), but not in rev-vdW-DF2 and RPBE. That magnetism may be an error of the functional, which its values then carry."]}, "run_times": ["r²SCAN+rVV10 relaxation of a clean slab (96 atoms): 3,805 s on 16 vCPUs (AMD EPYC).", "rev-vdW-DF2 relaxation of a clean slab, 2 runs (96 atoms): 217 to 707 s each on 16 vCPUs (AMD EPYC).", "search for sites and paths on the learned potential PET-MAD-S v1.6.0 (97 atoms): 275 s on 8 vCPUs (AMD EPYC).", "rev-vdW-DF2 single points that steer the search in the DFT code, 4 runs (97 atoms): 95 to 291 s each on 16 vCPUs (AMD EPYC, Intel Xeon 6975P-C).", "search for sites and paths on the learned potential PET-OMAD-S v1.0.0, corrected to the DFT points so far, 4 runs (97 atoms): 240 to 635 s each on 8 vCPUs (AMD EPYC).", "rev-vdW-DF2 points that settle a minimum, and its search for lower states, in the DFT code, 2 runs (97 atoms): 1,041 to 1,099 s each on 16 vCPUs (Intel Xeon).", "rev-vdW-DF2 points that settle a saddle, and its search for lower states, in the DFT code (97 atoms): 1,146 s on 16 vCPUs (Intel Xeon).", "rev-vdW-DF2 single point of a clean slab, with the search for lower states, in the DFT code (96 atoms): 525 s on 16 vCPUs (AMD EPYC).", "rev-vdW-DF2 states of a free atom in the DFT code (1 atoms): 228 s on 8 vCPUs (AMD EPYC 9755).", "rev-vdW-DF2 single points for the adatom's vibrations in the DFT code, 2 runs (97 atoms): 405 to 525 s each on 16 vCPUs (Intel Xeon, Intel Xeon 6975P-C).", "r²SCAN+rVV10 single point of a clean slab, with the search for lower states, in the DFT code (96 atoms): 1,159 s on 16 vCPUs (AMD EPYC).", "r²SCAN+rVV10 states of a free atom in the DFT code (1 atoms): 70 s on 8 vCPUs (Intel Xeon).", "r²SCAN+rVV10 points that settle a minimum, and its search for lower states, in the DFT code (97 atoms): 1,046 s on 32 vCPUs (AMD EPYC 9755).", "r²SCAN+rVV10 points that settle a saddle, and its search for lower states, in the DFT code (97 atoms): 1,051 s on 32 vCPUs (AMD EPYC 9755).", "RPBE relaxation of a clean slab, 2 runs (96 atoms): 234 to 774 s each on 16 vCPUs (AMD EPYC).", "RPBE single point of a clean slab, with the search for lower states, in the DFT code (96 atoms): 645 s on 16 vCPUs (AMD EPYC).", "RPBE states of a free atom in the DFT code (1 atoms): 128 s on 8 vCPUs (AMD EPYC 9755).", "RPBE points that settle a minimum, and its search for lower states, in the DFT code (97 atoms): 753 s on 16 vCPUs (Intel Xeon 6975P-C).", "RPBE points that settle a saddle, and its search for lower states, in the DFT code (97 atoms): 647 s on 16 vCPUs (AMD EPYC)."]}